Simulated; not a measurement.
{"formula": "BaYInBr6", "space_group": "P-31c", "property": "Bader charges", "method": {"name": "r²SCAN+rVV10, with Bader's analysis of the density", "program": "our DFT code", "known_error": "In our tests on over 100 crystals, our DFT code's and VASP's mean charges of an element differed by 0.01 e in the median, and by about 0.3 e at most, in perchlorates, where our DFT code's match a calculation with all the electrons."}, "notes": ["A Bader charge is not an oxidation state: in a salt it's usually smaller, and in an alloy it also counts how the atoms share the space.", "Our own script averages the atoms' charges, and gives any maximum of the density on a bond between two like atoms of a non-metal or metalloid to those atoms.", "The remaining notes are on the crystal's structure and ground state.", "The gap of a halide in r²SCAN+rVV10 is typically 25 to 35% too narrow, by our tests."], "values": {"mean_charges_e": {"Ba": 1.58, "Y": 2.09, "In": 0.78, "Br": -0.74}, "mean_basin_volumes_Å3": {"Ba": 29.0, "Y": 14.8, "In": 32.5, "Br": 43.2}}, "structure": {"cell": {"a": 7.892, "c": 12.768}, "sites": [["Ba", "2c", "1/3", "2/3", 0.25], ["Y", "2d", "2/3", "1/3", 0.25], ["In", "2b", 0, 0, 0], ["Br", "12i", 0.04, 0.3793, 0.6244]], "relaxed_in": "r²SCAN+rVV10", "starting_structure": "a calculated one from the Alexandria database"}, "ground_state": {"method": "r²SCAN+rVV10", "program": "our DFT code", "energy_above_hull_meV_per_atom": 73, "magnetic_order": "none"}, "notes_on_the_results": {"notes": ["The basins leave out 3% of the cell, where the density is under 0.001 electrons per bohr³."]}, "run_times": {"this_property": ["Our DFT code, r²SCAN+rVV10 single point with Bader charges (18 atoms, 75 k-points): 22 s on 16 vCPUs (Intel Xeon)."]}}